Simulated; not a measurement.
{"formula": "Li2AgF4", "space_group": "C2/c", "property": "Bader charges", "method": {"name": "r²SCAN, with Bader's analysis of the density", "program": "our DFT code", "known_error": "In our tests on over 100 crystals, our DFT code's and VASP's mean charges of an element differed by 0.01 e in the median, and by about 0.3 e at most, in perchlorates, where our DFT code's match a calculation with all the electrons."}, "notes": ["A Bader charge is not an oxidation state: in a salt it's usually smaller, and in an alloy it also counts how the atoms share the space.", "Our own script averages the atoms' charges, and gives any maximum of the density on a bond between two like atoms of a non-metal or metalloid to those atoms.", "The remaining notes are on the crystal's structure and ground state.", "r²SCAN can choose the wrong magnetic order, or give one to a crystal that really has none."], "caution": "The crystal's structure or ground state is in some doubt; see the notes after the results.", "structure": {"cell": {"a": 11.107, "b": 5.766, "c": 4.976, "beta": 106.55}, "sites": [["Li", "4e", 0, 0.1275, 0.25], ["Li", "4e", 0, 0.6173, 0.25], ["Ag", "4c", 0.25, 0.25, 0], ["F", "8f", 0.1025, 0.3748, 0.1439], ["F", "8f", 0.1059, 0.123, 0.6622]], "relaxed_in": "r²SCAN", "starting_structure": "a calculated one from the Materials Project"}, "values": {"mean_charges_e": {"Li": 0.91, "Ag": 1.24, "F": -0.77}, "mean_basin_volumes_Å3": {"Li": 2.8, "Ag": 16.7, "F": 13.5}}, "ground_state": {"method": "r²SCAN", "program": "our DFT code", "energy_above_hull_meV_per_atom": 33, "magnetic_order": "antiferromagnetic"}, "notes_on_the_results": {"notes": ["The remaining notes are on the crystal's structure and ground state.", "Without a U, the gap in r²SCAN of a compound with moments on an open d shell can be several times too narrow."]}, "run_times": {"this_property": ["Our DFT code, r²SCAN single point with Bader charges (28 atoms, 144 k-points, spin-polarised): 57 s on 16 vCPUs (Intel Xeon)."]}}